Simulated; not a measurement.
{"formula": "CuCrO4", "space_group": "Imma", "property": "band gap and magnetic moments under pressure", "method": {"name": "r²SCAN+rVV10, from cells of slightly less and more volume with the shape and atoms relaxed, at 0 K", "program": "dft", "known_error": "In our tests of r²SCAN on nine mostly stiff crystals without moments, the gap's dE/d ln V was on average 1.0 eV from the measured one and its dE/dP 7 meV per GPa, though a soft crystal's error per GPa can be many times that, and those tests say nothing of a magnet's slopes."}, "notes": ["The remaining notes are on the crystal's structure and ground state.", "Without a U, the gap in r²SCAN+rVV10 of a compound with moments on an open d shell can be several times too narrow.", "r²SCAN+rVV10 can choose the wrong magnetic order, or give one to a crystal that really has none."], "caution": "The crystal's structure or ground state is in some doubt; see the notes after the results.", "structure": {"cell": {"a": 5.484, "b": 5.809, "c": 8.68}, "sites": [["Cu", "4a", 0, 0, 0], ["Cr", "4e", 0, 0.25, 0.3823], ["O", "8h", 0, 0.0283, 0.2757], ["O", "8i", 0.236, 0.25, 0.0084]], "relaxed_in": "r²SCAN+rVV10", "starting_structure": "a calculated one from the Alexandria database"}, "values": {"gap_slope_with_pressure_meV_per_GPa": -125, "gap_slope_with_log_volume_eV": 6.31, "least_direct_gap_slope_with_log_volume_eV": 5.59, "log_moment_slope_with_log_volume": -0.03, "hydrostatic_bulk_modulus_GPa": 50.4}, "ground_state": {"method": "r²SCAN+rVV10", "program": "dft", "energy_above_hull_meV_per_atom": 46, "band_gap_eV": 0.95, "magnetic_order": "antiferromagnetic"}, "notes_on_the_results": {"notes": ["With 2% less and more volume (steps of 0.02 in ln V), and the shape and atoms relaxed, in the same magnetic order, the pressure changes by +1.11 and −0.91 GPa, which is a bulk modulus of 50.4 GPa. Each 1% of volume changes a by −0.01%, b by 0.06% and c by 0.95%.", "The r²SCAN+rVV10 gap changes by −129 meV when squeezed and by +124 meV when stretched, so dE/d ln V is 6.31 eV and dE/dP is −125.2 meV per GPa.", "The least direct gap changes by −114 meV when squeezed and by +109 meV when stretched, so its dE/d ln V is 5.59 eV and its dE/dP is −111.0 meV per GPa.", "The integral of the spin density's size, which is 0.17 μB per atom, changes by +0.07% when squeezed and by −0.03% when stretched, so d ln m/d ln V is −0.03.", "The remaining notes are on the crystal's structure and ground state.", "The crystal's strongest bonds, judged by their lengths, formed layers before its relaxation, and now form a three-dimensional network.", "The crystal lies 46 meV per atom above another structure of this formula, in space group P2_1/m."]}, "run_times": {"this_property": ["r²SCAN+rVV10 relaxation in a fixed cell, 7 runs (24 atoms, 192 k-points, spin-polarised): from 50 s (3 steps) to 2.8 min (6 steps) on 16 vCPUs, summing to 9.4 min.", "r²SCAN+rVV10 single point with band energies, 3 runs (24 atoms, 192 k-points, spin-polarised): from 22 s (bands at 41 k-points) to 50 s (bands at 51 k-points) on 16 vCPUs, summing to 2.0 min.", "Together these used 3.0 vCPU-hours."]}}